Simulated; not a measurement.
{"formula": "Cr3PdN", "space_group": "P-4m2", "property": "dilute substitutional solute", "of": {"solute": "Al"}, "method": {"name": "r²SCAN supercell, relaxed in a fixed cell and corrected for its strain", "program": "dft", "known_error": "In pure non-magnetic metals, plain r²SCAN missed 22 measured heats of solution by 0.13 eV on average and up to 0.5, 32 changes of volume by 0.6 Å³ and up to 3.8, with transition metals' the worst, and 18 bindings with a vacancy by 0.07 eV and up to 0.2, and all three heats at saturation were 0.3 to 0.7 eV too high; no compound was checked; no magnet was checked in this functional."}, "notes": ["One atom of Al took the place of one of Cr or Pd or N in an antiferromagnetic supercell of 80 atoms that repeats every 11.2 Å, and the atoms were relaxed in the fixed cell. Each of four unlike sites was calculated.", "An element's sites are numbered in the order in which the structure lists them.", "The remaining notes are on the crystal's structure and ground state.", "A non-collinear magnetic order, of which none was calculated, may be lower.", "r²SCAN can give a metal moments that are too large, or that the real one lacks, and can choose the wrong order.", "r²SCAN's large moments on Cr made several metals' volumes over 5% too large in our tests.", "r²SCAN puts the magnetic metals Cr, Fe and Co too low in energy beside many of their compounds, so this crystal's energy above the hull may be too high."], "caution": "Some of these results are doubtful; see the notes after them.", "values": {"replaces": "Cr", "site": ["Cr", "2g", 0, 0.5, 0.4733], "heat_of_solution_from_its_element_eV": -0.82, "chemical_potential_of_the_replaced_atom_for_that_heat_from_its_element_eV": 0.0, "heat_of_solution_at_saturation_eV": 1.07, "change_of_volume_Å3_per_solute_atom": -0.4}, "structure": {"cell": {"a": 3.943, "c": 4.037}, "sites": [["Cr", "1a", 0, 0, 0], ["Cr", "2g", 0, 0.5, 0.4733], ["Pd", "1b", 0.5, 0.5, 0], ["N", "1d", 0, 0, 0.5]], "relaxed_in": "r²SCAN", "starting_structure": "a calculated one from the Materials Project"}, "ground_state": {"method": "r²SCAN", "program": "dft", "energy_above_hull_meV_per_atom": 24, "magnetic_order": "antiferromagnetic"}, "notes_on_the_results": {"notes": ["Its heat of solution on Cr2 is −0.82 eV, counted from fcc Al (space group Fm-3m), so dissolving it gives off heat. By these energies the host lies above a mixture of other phases, and so can't grow in equilibrium. The conditions that those would set stand in for its growth, with a chemical potential, counted from the element at 0 K, of 0.00 eV for Cr. The heat would be −0.70 eV on Cr1, −0.34 eV on Pd and 3.05 eV on N. At saturation the heat on Cr2 is 1.07 eV, with chemical potentials, counted from the elements at 0 K, of −1.89 eV for Al and 0.00 eV for Cr, in equilibrium with elemental Cr, solid CrPd (structure by analogy) and solid Pd₂Al from the Materials Project. That heat depends on how stable solid CrPd really is, for which only a predicted structure was used. The higher the heat at saturation, the less dissolves. The host lies 24 meV per atom above its competing phases of other formulas, and is taken as level with them for the chemical potentials, which is a convention: setting them by the host and some of those phases could move a heat by many times that much.", "With the Al on Cr2, relaxing moves the nearest atoms: 2 N by 0.01 Å inwards. The Al ends 0.08 Å off the site, and as nearest neighbours has 2 N at 1.96 Å. By the cell's stress and the host's bulk modulus, each atom of Al would shrink the crystal by 0.4 Å³, or 3% of a mean atom's volume. The Al itself has next to no moment. The cell has a net moment of 3.14 μB.", "On Cr1 the Al would change the volume by +0.4 Å³, and has 2 N at 2.04 Å. On Pd it would change the volume by +0.8 Å³, and has 12 Cr at 2.69 to 2.91 Å. On N it would change the volume by +12.7 Å³, ends 2.46 Å off the site, and has 1 N at 2.03 Å, 2 Cr at 2.32 to 2.37 Å and 2 Pd at 2.33 Å.", "No site between the atoms was calculated. Each cell was relaxed again after the Al had been pushed 0.3 Å off its place, so that no symmetry could hold it. That lowered the cell's energy by 3.30 eV for the lone Al on N, and the results above are for that form. A lower form may still have been missed. Zero-point motion and the entropy of vibrations are left out.", "The remaining notes are on the crystal's structure and ground state.", "The crystal's relaxation began in space group Pm-3m with 5 atoms in the primitive cell, and didn't keep that symmetry."]}, "run_times": {"this_property": ["Choice of a supercell: 2 s on 16 vCPUs (AMD EPYC).", "r²SCAN single point, 7 runs (spin-polarised): from 8 s (10 atoms, 1,152 k-points) to 7.5 min (80 atoms, 144 k-points) on 16 vCPUs, summing to 20 min.", "r²SCAN single point (80 atoms, 144 k-points, spin-polarised): 9.6 min on 32 vCPUs (Intel Xeon).", "r²SCAN relaxation in a fixed cell, 13 runs (80 atoms, 16 k-points, spin-polarised): from 37 s (4 steps) to 15 min (18 steps) on 16 vCPUs, summing to 59 min.", "Together these used 26 vCPU-hours.", "Its runs, timed or not, include those on the perfect crystal, but not any shared ones behind its elements' energies and its competing phases."]}}